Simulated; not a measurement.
{"material": "amorphous SiO₂/largely crystalline HfO₂ with an oxide layer of 50% Ta and 50% Y, at 3.6×10¹⁴ cations/cm²", "family": "thinner and thicker dipole layers between amorphous silica and largely crystalline hafnia", "design": {"dopant": "Y", "codopant": "Ta", "share": 50, "cations": 4}, "added_cations_1e14_per_cm2": {"Ta": 1.81, "Y": 1.81}, "method": "Learned potentials made this structure. NEP89 quenched the two films, and PET-MAD relaxed them, and then, with every mass set to 25 u, melted the middle of the stack at 5000 K, held it at 3200 K for 4.5 ps, cooled it to 1400 K in 9 ps and then to 100 K, and relaxed it. r²SCAN at 500 eV (PAW, Γ point, dipole correction) then relaxed it for up to 12 steps, towards 0.12 eV/Å. Atoms tagged 0 stayed where the potentials put them, and those tagged 2 moved as one body. The undoped stacks' and crystalline oxides' values were calculated beforehand in the DFT code, with the same PAW files. A threshold shift is the vacuum step of a blank, which is the same stack with a layer of HfO₂, less this stack's. The blank's layer has as many cations as this one. What HSE06 adds to the blank is taken from a blank with eight. No cell was tested for whether bonds still join the silica to the hafnia.", "check_against_measurements": "At this dose the method failed its check. With La, Al and Y, mean shifts from the blank were 0.165 V off, where predicting no shift gives 0.166, though the three came out in the measured order. From the stack with no layer, which wasn't the check's zero, they were 0.05 V off. The measured values were interpolated or scaled from other doses, and the other elements and quantities are unchecked at this one. Measured with Ta alone, in other stacks: about +0.1 V from a cap of unknown dose (Sato et al., VLSI Symposium 2008). Measured with Y alone, in other stacks: −0.14 V for 0.1 nm of its oxide, and −0.22 V for 0.7 nm (Zheng et al., IEEE Transactions on Electron Devices, 2022).", "limits": "There is no silicon channel, gate metal or fixed charge, and the layer was put at the interface by hand. The potentials have no explicit long-range electrostatics. PET-MAD's energies favour large dipoles more than r²SCAN's do, so it probably exaggerates differences between layers. The slab's free faces can set its gap. The melt's height is fixed by an assumed volume for each oxide, which the added thickness mostly repeats.", "note": "This is one small glass. Its step scatters from glass to glass by 0.6 to 1.2 V, depending on the layer, so only the mean of many is a prediction. A state's shares are as the DFT code divides it among the atoms, and another division would give other shares.", "zero_of_the_shifts": "The blank only adds HfO₂ to HfO₂, which should shift nothing, yet its vacuum step lies 0.21 ± 0.05 V from that of the stack with no layer, for an unknown cause. So the zero of these shifts is unsure by about that much, and those from the blank were mostly more negative than the measured ones. This layer's mean shift is negative from the blank and positive from the stack with no layer, so the calculation doesn't show which way it moves a threshold.", "threshold_shift_of_all_cells_V": {"mean": -0.13, "standard_error": 0.082, "cells": 127, "mean_from_the_stack_with_no_layer": 0.084}, "r2SCAN": {"vacuum_step_hafnia_less_silica_eV": -2.32, "slab_gap_eV": 3.501, "highest_filled_state_shares": {"Si": 0.03, "O": 0.95, "Hf": 0.0, "Ta": 0.0, "Y": 0.01}, "lowest_empty_state_shares": {"Si": 0.0, "O": 0.39, "Hf": 0.61, "Ta": 0.0, "Y": 0.0}, "threshold_shift_V": 1.631, "largest_force_left_eV_per_angstrom": 0.206, "dopants": {"Ta": {"effective_coordination_number": 4.92, "oxygen_bond_angstrom": 1.943, "share_of_its_oxygens_on_Si": 0.33, "share_of_its_oxygens_on_Hf": 0.44}, "Y": {"effective_coordination_number": 3.75, "oxygen_bond_angstrom": 2.174, "share_of_its_oxygens_on_Si": 0.5, "share_of_its_oxygens_on_Hf": 0.5}}, "Si_O_Si_bridges": 44, "oxygens_on_one_Si": 8, "O_O_bonds": 0}, "structure_from_the_learned_potentials": {"cell_angstrom": [10.5, 10.5, 28.0], "elements": "Si O O O O O O O O O Si O Si O O Si Si Si O O O O Si O O O O O Si O O Si O O O Si Si O O O O O O O O Si O Si O O Si Si Si O Si Si Si Si O O Si O O Si O O O Si O O Si O O O Hf Hf Hf O O Hf Hf O O O O Hf O O O Hf O O Hf O O O Hf O O Hf Hf Hf O Hf O O O O Hf O Hf O O O Hf Hf O O O O Hf O Hf O Hf O O O O Hf O O O O O O O Hf O O O O Hf Hf Ta O Y O O O O O O Ta Y O", "tags": "101111111000101100001001001001001111110001001000101111111000110011000111211211111111222211121212121221211221222221112122212122121222112111211222111111111111", "positions_angstrom": [[7.742, 4.914, 13.484], [1.604, 3.578, 8.611], [8.811, 1.565, 9.838], [0.176, 3.187, 10.729], [7.842, 5.319, 11.909], [7.931, 9.65, 9.782], [6.798, 10.289, 12.188], [4.113, 6.123, 10.813], [5.27, 9.223, 10.455], [5.848, 6.997, 8.974], [1.526, 3.075, 7.078], [8.261, 9.441, 5.347], [9.294, 2.151, 13.848], [1.726, 1.472, 7.013], [9.812, 7.066, 11.859], [0.448, 8.191, 11.507], [8.939, 3.014, 5.993], [4.393, 4.19, 7.02], [9.164, 0.213, 7.47], [5.529, 4.785, 5.962], [2.475, 1.126, 13.135], [5.599, 0.946, 6.175], [9.341, 0.075, 5.852], [0.208, 9.489, 12.39], [7.541, 5.536, 7.531], [2.897, 3.779, 6.414], [3.51, 3.49, 13.923], [0.413, 10.182, 5.59], [8.28, 0.438, 8.79], [1.969, 7.646, 11.606], [4.138, 5.215, 8.253], [7.196, 8.347, 5.979], [1.707, 5.274, 10.642], [7.245, 7.858, 11.56], [0.633, 0.709, 9.984], [10.113, 1.687, 10.789], [1.261, 9.808, 9.433], [6.196, 4.458, 13.784], [1.435, 9.415, 7.83], [3.192, 10.084, 5.942], [8.231, 4.339, 5.29], [9.808, 1.511, 12.417], [5.116, 2.912, 7.716], [6.744, 0.899, 8.505], [8.436, 6.622, 9.654], [7.1, 5.345, 5.972], [7.702, 2.66, 7.017], [7.386, 6.855, 8.475], [2.743, 9.928, 10.087], [7.171, 6.848, 5.291], [1.627, 3.718, 10.254], [4.371, 6.446, 9.253], [3.312, 2.381, 12.628], [8.723, 3.632, 13.723], [4.029, 9.229, 9.432], [8.348, 6.705, 11.264], [6.814, 9.271, 10.908], [1.708, 10.411, 6.574], [7.702, 8.119, 7.508], [9.097, 1.572, 5.201], [5.158, 3.202, 13.949], [1.018, 7.658, 17.38], [4.488, 10.1, 8.171], [6.295, 1.896, 7.314], [0.305, 8.618, 9.939], [2.824, 5.806, 13.129], [5.653, 8.899, 5.997], [4.717, 10.113, 6.562], [10.487, 3.394, 6.504], [2.765, 2.964, 11.179], [2.668, 6.186, 11.604], [3.51, 7.772, 8.915], [4.808, 5.918, 22.799], [1.28, 5.803, 19.139], [5.12, 5.874, 17.463], [6.247, 9.421, 21.272], [0.307, 2.408, 17.025], [10.114, 9.456, 15.615], [9.034, 7.418, 16.887], [7.834, 0.546, 18.727], [2.606, 7.567, 18.602], [5.561, 2.423, 15.288], [1.423, 4.21, 17.034], [6.542, 4.324, 17.165], [2.366, 5.92, 22.747], [0.996, 2.42, 21.267], [10.059, 9.42, 22.798], [5.132, 0.671, 20.981], [3.82, 5.893, 19.0], [5.326, 2.462, 17.247], [6.472, 9.434, 19.074], [10.381, 7.67, 20.984], [5.357, 9.596, 17.13], [5.133, 7.669, 20.985], [9.501, 1.038, 17.773], [10.382, 4.171, 20.983], [0.033, 9.536, 17.535], [2.366, 2.42, 22.74], [3.783, 9.215, 18.437], [8.912, 4.168, 22.376], [6.25, 2.42, 21.277], [7.775, 4.292, 18.701], [10.059, 5.919, 22.798], [7.736, 7.642, 18.593], [4.127, 0.755, 17.058], [5.132, 4.168, 20.984], [2.408, 0.667, 20.785], [9.422, 3.818, 17.642], [0.998, 5.921, 21.272], [2.366, 9.423, 22.745], [3.66, 4.167, 22.373], [7.617, 2.422, 22.754], [7.66, 4.165, 20.792], [3.54, 6.93, 16.663], [2.713, 4.085, 18.66], [10.424, 5.77, 17.58], [7.66, 0.675, 20.792], [1.312, 2.393, 18.976], [7.659, 7.669, 20.791], [4.807, 9.419, 22.796], [3.66, 0.668, 22.37], [6.805, 2.425, 19.044], [6.246, 5.918, 21.274], [8.973, 9.278, 18.798], [3.661, 7.668, 22.374], [7.617, 9.423, 22.745], [6.461, 5.949, 19.147], [2.41, 4.171, 20.786], [1.359, 9.496, 19.159], [8.912, 7.669, 22.375], [10.06, 2.418, 22.796], [10.381, 0.669, 20.98], [6.228, 7.655, 17.184], [0.892, 7.74, 14.357], [4.808, 2.417, 22.799], [10.498, 5.774, 15.565], [10.486, 2.006, 14.969], [2.754, 0.646, 18.6], [7.617, 5.921, 22.747], [6.67, 0.653, 17.14], [8.948, 5.99, 18.958], [2.41, 7.669, 20.79], [0.997, 9.42, 21.271], [8.913, 0.669, 22.375], [9.622, 7.492, 14.997], [8.097, 1.168, 14.389], [1.046, 10.33, 14.059], [8.274, 6.179, 14.326], [4.99, 2.223, 12.614], [5.655, 9.651, 15.098], [4.058, 4.14, 17.056], [3.9, 2.402, 18.903], [8.206, 8.72, 14.17], [7.092, 10.125, 14.022], [2.162, 5.993, 15.072], [1.429, 0.587, 17.016]]}, "structure_after_r2SCAN": {"cell_angstrom": [10.5, 10.5, 28.0], "elements": "Si O O O O O O O O O Si O Si O O Si Si Si O O O O Si O O O O O Si O O Si O O O Si Si O O O O O O O O Si O Si O O Si Si Si O Si Si Si Si O O Si O O Si O O O Si O O Si O O O Hf Hf Hf O O Hf Hf O O O O Hf O O O Hf O O Hf O O O Hf O O Hf Hf Hf O Hf O O O O Hf O Hf O O O Hf Hf O O O O Hf O Hf O Hf O O O O Hf O O O O O O O Hf O O O O Hf Hf Ta O Y O O O O O O Ta Y O", "tags": "101111111000101100001001001001001111110001001000101111111000110011000111211211111111222211121212121221211221222221112122212122121222112111211222111111111111", "positions_angstrom": [[7.832, 4.645, 13.33], [1.604, 3.578, 8.611], [8.834, 1.65, 9.714], [0.242, 3.098, 10.768], [7.878, 5.181, 11.788], [7.96, 9.699, 9.863], [6.868, 10.165, 12.347], [4.162, 6.086, 10.77], [5.305, 9.257, 10.483], [5.848, 6.997, 8.974], [1.526, 3.075, 7.078], [8.261, 9.441, 5.347], [9.355, 1.897, 13.701], [1.726, 1.472, 7.013], [9.781, 7.002, 11.934], [0.485, 8.073, 11.509], [8.939, 3.014, 5.993], [4.393, 4.19, 7.02], [9.164, 0.213, 7.47], [5.529, 4.785, 5.962], [2.57, 0.918, 12.877], [5.599, 0.946, 6.175], [9.341, 0.075, 5.852], [0.254, 9.364, 12.394], [7.541, 5.536, 7.531], [2.897, 3.779, 6.414], [3.674, 3.189, 13.722], [0.413, 10.182, 5.59], [8.28, 0.438, 8.79], [2.004, 7.523, 11.64], [4.138, 5.215, 8.253], [7.196, 8.347, 5.979], [1.728, 5.193, 10.668], [7.233, 7.781, 11.536], [0.582, 0.602, 9.913], [10.106, 1.628, 10.694], [1.275, 9.723, 9.43], [6.33, 4.068, 13.646], [1.435, 9.415, 7.83], [3.192, 10.084, 5.942], [8.231, 4.339, 5.29], [9.73, 1.306, 12.242], [5.116, 2.912, 7.716], [6.744, 0.899, 8.505], [8.47, 6.622, 9.634], [7.1, 5.345, 5.972], [7.702, 2.66, 7.017], [7.386, 6.855, 8.475], [2.746, 9.893, 10.108], [7.171, 6.848, 5.291], [1.652, 3.653, 10.228], [4.378, 6.451, 9.224], [3.408, 2.17, 12.376], [8.888, 3.432, 13.574], [4.064, 9.244, 9.452], [8.331, 6.632, 11.239], [6.845, 9.262, 10.983], [1.708, 10.411, 6.574], [7.702, 8.119, 7.508], [9.097, 1.572, 5.201], [5.29, 2.814, 13.665], [1.275, 7.12, 16.975], [4.488, 10.1, 8.171], [6.295, 1.896, 7.314], [0.373, 8.482, 9.941], [3.036, 5.606, 13.036], [5.653, 8.899, 5.997], [4.717, 10.113, 6.562], [10.487, 3.394, 6.504], [2.843, 2.852, 11.007], [2.746, 6.088, 11.565], [3.526, 7.788, 8.93], [4.982, 5.37, 22.426], [1.427, 5.297, 18.784], [5.316, 5.364, 17.113], [6.421, 8.874, 20.9], [0.453, 1.899, 16.737], [10.255, 9.118, 15.337], [9.289, 7.132, 16.631], [7.943, -0.021, 18.296], [2.788, 7.067, 18.273], [5.664, 1.815, 14.894], [1.554, 3.749, 16.693], [6.711, 3.796, 16.776], [2.541, 5.372, 22.375], [1.171, 1.873, 20.894], [10.233, 8.872, 22.426], [5.306, 0.123, 20.608], [3.981, 5.364, 18.627], [5.43, 1.983, 16.878], [6.606, 8.889, 18.72], [10.555, 7.123, 20.612], [5.414, 8.912, 16.762], [5.308, 7.122, 20.613], [9.672, 0.514, 17.494], [10.557, 3.623, 20.61], [0.15, 8.978, 17.232], [2.541, 1.873, 22.368], [3.925, 8.73, 18.198], [9.087, 3.621, 22.003], [6.424, 1.872, 20.905], [7.925, 3.747, 18.314], [10.233, 5.372, 22.426], [7.919, 7.142, 18.252], [4.383, 0.225, 16.82], [5.307, 3.621, 20.612], [2.582, 0.12, 20.413], [9.568, 3.311, 17.277], [1.172, 5.373, 20.9], [2.541, 8.876, 22.373], [3.834, 3.62, 22.001], [7.792, 1.875, 22.382], [7.835, 3.618, 20.419], [3.848, 6.638, 16.402], [2.855, 3.599, 18.296], [10.571, 5.269, 17.198], [7.834, 0.128, 20.419], [1.469, 1.888, 18.643], [7.834, 7.122, 20.418], [4.982, 8.872, 22.424], [3.835, 0.121, 21.998], [6.924, 1.837, 18.577], [6.421, 5.371, 20.902], [9.122, 8.784, 18.55], [3.836, 7.121, 22.002], [7.791, 8.876, 22.373], [6.614, 5.392, 18.781], [2.584, 3.624, 20.414], [1.507, 8.961, 18.802], [9.086, 7.122, 22.002], [10.235, 1.871, 22.423], [10.555, 0.122, 20.608], [6.471, 7.087, 16.827], [1.005, 7.426, 14.117], [4.982, 1.87, 22.427], [10.566, 5.433, 15.212], [10.655, 1.675, 14.711], [2.924, 0.134, 18.255], [7.792, 5.373, 22.375], [6.954, -0.169, 16.539], [9.078, 5.458, 18.543], [2.584, 7.122, 20.418], [1.172, 8.872, 20.898], [9.087, 0.122, 22.003], [9.703, 7.219, 14.664], [8.204, 1.004, 14.385], [1.301, 10.12, 13.971], [8.253, 5.931, 14.204], [5.069, 1.984, 12.259], [5.441, 9.133, 14.788], [4.22, 3.643, 16.685], [4.037, 1.931, 18.541], [8.15, 8.526, 14.242], [7.059, 9.966, 14.198], [2.263, 5.802, 14.889], [1.628, 0.092, 16.649]]}, "run_times": ["melt and quench of 2 cells with the learned potential PET-MAD, 64 runs (156 atoms): 2,221 to 5,518 s each on 4 vCPUs (AMD EPYC, Intel Xeon).", "r²SCAN relaxation, 127 runs (156 atoms): 96 to 543 s each on 16 vCPUs (AMD EPYC, Intel Xeon).", "HSE06 single point, 4 runs (156 atoms): 345 to 803 s each on 16 vCPUs (AMD EPYC, Intel Xeon)."]}